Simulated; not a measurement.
{"material": "Ta₃Sn on F-terminated diamond(111)", "family": "contacts to diamond", "design": {"semiconductor": "diamond", "face": "(111)", "contact": "Ta3Sn", "termination": "F"}, "name": "Ta₃Sn on F-terminated diamond(111)", "semiconductor": "diamond", "semiconductor_face": "(111)", "contact": "Ta3Sn", "contact_structure": "relaxed from COD 4123983", "contact_space_group": "Pm-3n", "spin": "none, so any magnetic order is left out", "terminating_element": "F", "segregated_element": null, "method": "Periodic cells of alternating semiconductor and contact, each with two interfaces and its own orientation of the contact, which takes the strain. The learned potential PET-MAD chose each cell's endings and arrangement. Our DFT code then relaxed all but the semiconductor's middle in r²SCAN (PAW, 480 eV). A barrier joins r²SCAN's Fermi level to the bulk's HSE06 band edges through the electrostatic potential in that middle, with spin–orbit coupling in the valence edge. It and the interface energy are means of the cell's two interfaces. The interface energy is against the bulk semiconductor and the strained contact, whose strain energy is the learned potential's, at the chemical potentials given, which are in the middle of any range that is left free, and against the pure element for any added atoms. That with no reservoir has each cell at the potentials that favour it least, of those that the two crystals allow. A relaxation has settled once its forces are under 0.12 eV/Å and the next step promises under 0.03 eV, or once they are under 0.35 eV/Å and two steps have gained under 0.03 eV.", "check_against_measurements": {"summary": "This method failed its comparison with measurements on such contacts. Against published hole barriers of 38 contacts on bare or terminated diamond, it was 0.62 eV off (root mean square), and 0.31 eV too high on average. The difference between two contacts or terminations was 0.66 eV off, which ties with the 0.67 eV of predicting none. Compounds and interface energies are unchecked. That comparison came before terminated faces were made to keep their order, and a rerun of most of those cases was no better. The calculated gap is 5.30 eV, against a measured 5.47 (as quoted by Baumann and Nemanich, Journal of Applied Physics 83, 2072, 1998). So these values are this method's, and aren't known to be a real contact's.", "properties": {}}, "notes": ["the interface energy includes the added atoms' binding, against their own gas or crystal, so it can be negative", "every interface is clean and at 0 K; the search lets the outer 3 to 4 Å of each crystal mix, which for a reactive metal can take up most or all of the contact, as that may be only 11 Å thick", "the search is short and can miss the lowest arrangement, and the barriers have no image lowering or band bending", "the k-mesh is shifted to leave out the zone's centre, so states at a band's very edge aren't sampled; a negative barrier means that the Fermi level lies in the band, and its size is rough", "VASP supplied the band edges' small steps from the k-mesh to the true extrema, and the spin–orbit shift", "each face has one terminating atom for each of its outer atoms, and the search favoured arrangements that keep that layer on it under the contact"], "electron_barrier_eV": 0.84, "hole_barrier_eV": 4.45, "hse06_band_gap_eV": 5.3, "interface_energy_J_per_m2": -3.93, "interface_energy_with_no_reservoir_J_per_m2": -3.9, "values_are": "means over the cells", "cells_without_a_result": 0, "barrier_standard_error_eV": 0.16, "barrier_standard_error_is": "from the 0.23 eV by which such a contact's cells usually scatter", "chemical_potentials_against_the_elements_eV": {"C": 0.0, "Ta": -0.08, "Sn": -0.23}, "cells": [{"contact_face": "(111)", "contact_strains_percent": [0.9, 0.9], "area_angstrom2": 49.4, "formula": "C198F18Sn9Ta24", "electron_barrier_eV": 0.85, "hole_barrier_eV": 4.45, "interface_energy_J_per_m2": -3.93, "k_mesh": [4, 4, 1], "largest_force_eV_per_angstrom": 0.271, "relaxation_settled": true, "thickest_mixed_layer_angstrom": 0.0, "contact_atoms": 33, "contact_atoms_over_3.6_angstrom_from_the_semiconductors": 33, "structure_from_the_learned_potential": {"lattice_angstrom": [[7.553, 0.0, 0.0], [-3.777, 6.541, 0.0], [-0.074, -0.06, 39.543]], "species": ["Sn", "Ta", "Ta", "Ta", "Sn", "Ta", "Ta", "Ta", "Sn", "F", "F", "F", "F", "F", "F", "F", "F", "F", "C", "C", "C", "C", "C", "C", "C", "C", "C", "C", "C", "C", "C", "C", "C", "C", "C", "C", "C", "C", "C", "C", "C", "C", "C", "C", "C", "C", "C", "C", "C", "C", "C", "C", "C", "C", "C", "C", "C", "C", "C", "C", "C", "C", "C", "C", "C", "C", "C", "C", "C", "C", "C", "C", "C", "C", "C", "C", "C", "C", "C", "C", "C", "C", "C", "C", "C", "C", "C", "C", "C", "C", "C", "C", "C", "C", "C", "C", "C", "C", "C", "C", "C", "C", "C", "C", "C", "C", "C", "C", "C", "C", "C", "C", "C", "C", "C", "C", "C", "C", "C", "C", "C", "C", "C", "C", "C", "C", "C", "C", "C", "C", "C", "C", "C", "C", "C", "C", "C", "C", "C", "C", "C", "C", "C", "C", "C", "C", "C", "C", "C", "C", "C", "C", "C", "C", "C", "C", "C", "C", "C", "C", "C", "C", "C", "C", "C", "C", "C", "C", "C", "C", "C", "C", "C", "C", "C", "C", "C", "C", "C", "C", "C", "C", "C", "C", "C", "C", "C", "C", "C", "C", "C", "C", "C", "C", "C", "C", "C", "C", "C", "C", "C", "C", "C", "C", "C", "C", "C", "C", "C", "C", "C", "C", "C", "C", "C", "C", "F", "F", "F", "F", "F", "F", "F", "F", "F", "Sn", "Ta", "Ta", "Ta", "Sn", "Ta", "Ta", "Ta", "Sn", "Ta", "Ta", "Ta", "Sn", "Ta", "Ta", "Ta", "Sn", "Ta", "Ta", "Ta", "Sn", "Ta", "Ta", "Ta"], "cartesian_positions_angstrom": [[5.073, 2.946, -16.928], [6.853, 0.866, -16.005], [2.38, 2.442, -16.007], [-1.57, 5.53, -16.007], [1.295, 5.128, -15.168], [4.353, 1.399, -14.594], [4.081, 4.342, -14.604], [-0.781, 3.106, -14.594], [1.295, 0.768, -14.051], [-1.253, 2.174, -11.911], [-2.518, 4.372, -11.908], [5.037, 0.022, -11.906], [3.762, 2.19, -11.903], [2.53, 4.358, -11.908], [-0.002, 4.35, -11.906], [3.761, 6.542, -11.884], [1.261, 2.194, -11.882], [-1.228, 6.538, -11.876], [-1.254, 2.184, -10.508], [2.523, 4.364, -10.513], [5.032, 0.006, -10.514], [-0.002, 4.361, -10.513], [-2.521, 4.368, -10.506], [3.776, 2.178, -10.505], [1.261, 2.184, -10.49], [0.002, 0.001, -10.494], [2.517, 0.001, -10.485], [5.033, 2.91, -10.027], [1.261, 5.091, -10.031], [3.776, 5.089, -10.014], [0.001, 2.911, -10.013], [3.775, 0.73, -10.013], [6.295, 0.729, -10.018], [2.522, 2.91, -10.017], [-1.259, 5.086, -10.019], [1.259, 0.731, -10.01], [1.259, 5.09, -8.474], [5.038, 2.908, -8.466], [3.776, 5.088, -8.467], [-0.002, 2.91, -8.464], [3.78, 0.731, -8.465], [2.522, 2.909, -8.468], [-1.259, 5.087, -8.469], [1.261, 0.726, -8.464], [6.295, 0.728, -8.465], [1.262, 3.636, -7.953], [2.52, 5.815, -7.952], [-1.259, 3.636, -7.95], [-0.002, 5.816, -7.954], [-2.517, 5.813, -7.951], [2.521, 1.457, -7.952], [5.038, 1.456, -7.95], [3.778, 3.636, -7.953], [0.002, 1.456, -7.946], [2.521, 5.818, -6.414], [1.26, 3.637, -6.412], [5.036, 1.457, -6.412], [-2.514, 5.816, -6.415], [0.004, 5.814, -6.416], [2.52, 1.452, -6.413], [-1.257, 3.637, -6.412], [3.779, 3.638, -6.414], [0.001, 1.454, -6.412], [-0.0, 4.362, -5.901], [7.558, 0.002, -5.905], [-1.255, 2.182, -5.906], [1.259, 2.18, -5.9], [5.037, 0.003, -5.904], [-1.255, 6.54, -5.9], [2.52, 4.365, -5.901], [3.778, 2.184, -5.903], [-2.515, 4.364, -5.898], [0.001, 4.364, -4.363], [-1.258, 2.182, -4.365], [3.775, 6.543, -4.365], [-1.258, 6.541, -4.362], [5.035, 0.0, -4.367], [3.775, 2.182, -4.361], [1.261, 2.182, -4.363], [2.518, 4.361, -4.361], [-2.519, 4.362, -4.359], [5.036, 2.908, -3.85], [3.776, 5.09, -3.846], [6.293, 0.728, -3.846], [0.003, 2.91, -3.85], [-1.257, 5.089, -3.846], [1.258, 0.73, -3.854], [2.516, 2.908, -3.846], [1.258, 5.091, -3.848], [3.779, 0.726, -3.847], [5.036, 2.907, -2.313], [3.777, 5.088, -2.313], [6.294, 0.727, -2.313], [0.0, 2.907, -2.313], [-1.259, 5.088, -2.313], [1.259, 0.727, -2.313], [2.518, 2.907, -2.313], [1.259, 5.088, -2.313], [3.777, 0.727, -2.313], [-1.259, 3.634, -1.799], [-2.518, 5.814, -1.799], [0.0, 1.454, -1.799], [1.259, 3.634, -1.799], [0.0, 5.814, -1.799], [2.518, 1.454, -1.799], [3.777, 3.634, -1.799], [2.518, 5.814, -1.799], [5.036, 1.454, -1.799], [-1.259, 3.634, -0.257], [-2.518, 5.814, -0.257], [0.0, 1.454, -0.257], [1.259, 3.634, -0.257], [0.0, 5.814, -0.257], [2.518, 1.454, -0.257], [3.777, 3.634, -0.257], [2.518, 5.814, -0.257], [5.036, 1.454, -0.257], [0.0, 4.361, 0.257], [-1.259, 6.541, 0.257], [1.259, 2.18, 0.257], [2.518, 4.361, 0.257], [1.259, 6.541, 0.257], [3.777, 2.18, 0.257], [5.036, 4.361, 0.257], [0.0, 0.0, 0.257], [-1.259, 2.18, 0.257], [0.0, 4.361, 1.799], [-1.259, 6.541, 1.799], [1.259, 2.18, 1.799], [2.518, 4.361, 1.799], [1.259, 6.541, 1.799], [3.777, 2.18, 1.799], [5.036, 4.361, 1.799], [0.0, 0.0, 1.799], [-1.259, 2.18, 1.799], [1.259, 5.088, 2.313], [3.777, 0.727, 2.313], [2.518, 2.907, 2.313], [3.777, 5.088, 2.313], [6.294, 0.727, 2.313], [5.036, 2.907, 2.313], [-1.259, 5.088, 2.313], [1.259, 0.727, 2.313], [0.0, 2.907, 2.313], [1.261, 5.087, 3.847], [3.777, 0.73, 3.844], [2.52, 2.91, 3.85], [3.774, 5.088, 3.849], [6.295, 0.727, 3.85], [5.036, 2.906, 3.855], [-1.258, 5.086, 3.849], [1.259, 0.727, 3.849], [-0.001, 2.91, 3.847], [2.517, 5.814, 4.362], [3.778, 3.635, 4.361], [0.001, 5.818, 4.36], [2.52, 1.456, 4.36], [1.256, 3.633, 4.358], [-2.516, 5.815, 4.362], [-0.001, 1.455, 4.36], [5.037, 1.451, 4.359], [-1.258, 3.633, 4.361], [-2.518, 5.814, 5.901], [2.518, 1.453, 5.898], [3.779, 3.635, 5.9], [2.516, 5.817, 5.901], [0.001, 5.816, 5.9], [-0.0, 1.455, 5.897], [5.033, 1.452, 5.898], [1.26, 3.633, 5.899], [-1.259, 3.636, 5.899], [5.035, 4.363, 6.408], [2.516, 0.0, 6.407], [0.0, -0.0, 6.409], [1.261, 2.177, 6.404], [5.035, -0.0, 6.41], [2.517, 4.361, 6.41], [-1.26, 2.18, 6.405], [0.002, 4.363, 6.408], [3.776, 2.18, 6.405], [2.515, 0.002, 7.947], [5.035, 4.362, 7.943], [2.516, 4.36, 7.952], [1.261, 2.178, 7.945], [-1.26, 2.18, 7.945], [5.036, 0.0, 7.948], [0.003, 4.363, 7.947], [7.555, 0.002, 7.95], [3.776, 2.182, 7.944], [5.034, 2.908, 8.456], [0.001, 2.906, 8.462], [2.517, 2.905, 8.46], [-1.259, 5.088, 8.46], [6.295, 0.727, 8.462], [3.778, 5.088, 8.46], [1.26, 5.09, 8.467], [1.259, 0.726, 8.467], [3.775, 0.727, 8.459], [5.035, 2.908, 10.004], [-0.002, 2.905, 10.016], [6.294, 0.722, 10.012], [3.775, 5.091, 10.013], [2.517, 2.908, 10.011], [-1.254, 5.086, 10.01], [3.772, 0.728, 10.013], [1.26, 0.728, 10.019], [1.26, 5.088, 10.022], [-1.26, 3.636, 10.488], [3.776, 3.636, 10.483], [5.034, 1.453, 10.486], [-0.003, 1.449, 10.502], [1.259, 3.634, 10.506], [-2.512, 5.813, 10.5], [2.517, 5.814, 10.506], [0.001, 5.814, 10.508], [2.515, 1.457, 10.502], [-1.241, 3.646, 11.876], [3.764, 3.642, 11.871], [5.038, 1.433, 11.878], [1.256, 3.63, 11.898], [2.528, 5.814, 11.893], [-0.002, 5.817, 11.898], [-0.001, 1.456, 11.909], [2.522, 1.461, 11.904], [-2.518, 5.81, 11.909], [4.996, 2.896, 14.058], [-1.574, 5.861, 14.605], [7.073, 0.546, 14.613], [1.929, 2.267, 14.616], [1.214, 5.072, 15.184], [4.086, 4.663, 16.02], [-0.571, 2.786, 16.025], [3.914, 1.216, 16.022], [1.22, 0.708, 16.939], [2.142, 3.403, 17.455], [-0.685, 5.101, 17.46], [5.976, 0.159, 17.459], [4.993, 2.89, 18.244], [0.256, 2.374, 19.034], [3.142, 0.707, 19.036], [4.034, 5.583, 19.038], [1.218, 5.07, 19.776], [5.958, 1.22, 20.52], [3.072, 2.891, 20.521], [-1.593, 4.551, 20.52], [1.218, 0.708, 21.32], [4.073, 0.188, 22.098], [3.12, 5.034, 22.1], [0.245, 3.438, 22.098]]}, "structure_relaxed_in_r2scan": {"lattice_angstrom": [[7.553, 0.0, 0.0], [-3.777, 6.541, 0.0], [-0.064, -0.045, 42.156]], "species": ["Sn", "Ta", "Ta", "Ta", "Sn", "Ta", "Ta", "Ta", "Sn", "F", "F", "F", "F", "F", "F", "F", "F", "F", "C", "C", "C", "C", "C", "C", "C", "C", "C", "C", "C", "C", "C", "C", "C", "C", "C", "C", "C", "C", "C", "C", "C", "C", "C", "C", "C", "C", "C", "C", "C", "C", "C", "C", "C", "C", "C", "C", "C", "C", "C", "C", "C", "C", "C", "C", "C", "C", "C", "C", "C", "C", "C", "C", "C", "C", "C", "C", "C", "C", "C", "C", "C", "C", "C", "C", "C", "C", "C", "C", "C", "C", "C", "C", "C", "C", "C", "C", "C", "C", "C", "C", "C", "C", "C", "C", "C", "C", "C", "C", "C", "C", "C", "C", "C", "C", "C", "C", "C", "C", "C", "C", "C", "C", "C", "C", "C", "C", "C", "C", "C", "C", "C", "C", "C", "C", "C", "C", "C", "C", "C", "C", "C", "C", "C", "C", "C", "C", "C", "C", "C", "C", "C", "C", "C", "C", "C", "C", "C", "C", "C", "C", "C", "C", "C", "C", "C", "C", "C", "C", "C", "C", "C", "C", "C", "C", "C", "C", "C", "C", "C", "C", "C", "C", "C", "C", "C", "C", "C", "C", "C", "C", "C", "C", "C", "C", "C", "C", "C", "C", "C", "C", "C", "C", "C", "C", "C", "C", "C", "C", "C", "C", "C", "C", "C", "C", "C", "C", "F", "F", "F", "F", "F", "F", "F", "F", "F", "Sn", "Ta", "Ta", "Ta", "Sn", "Ta", "Ta", "Ta", "Sn", "Ta", "Ta", "Ta", "Sn", "Ta", "Ta", "Ta", "Sn", "Ta", "Ta", "Ta", "Sn", "Ta", "Ta", "Ta"], "cartesian_positions_angstrom": [[5.074, 2.914, -18.355], [6.929, 0.898, -17.402], [2.383, 2.306, -17.386], [-1.688, 5.565, -17.436], [1.306, 5.124, -16.624], [4.477, 1.445, -15.961], [4.064, 4.219, -16.008], [-0.844, 3.203, -16.025], [1.302, 0.714, -15.208], [-1.256, 2.188, -11.888], [-2.518, 4.366, -11.886], [5.035, 0.001, -11.884], [3.77, 2.163, -11.887], [2.525, 4.36, -11.882], [-0.002, 4.356, -11.88], [3.782, 6.544, -11.88], [1.267, 2.183, -11.883], [-1.272, 6.538, -11.882], [-1.259, 2.178, -10.527], [2.52, 4.359, -10.521], [5.034, 0.001, -10.522], [-0.001, 4.359, -10.519], [-2.52, 4.365, -10.524], [3.777, 2.179, -10.526], [1.258, 2.179, -10.522], [0.002, 0.001, -10.52], [2.517, -0.0, -10.521], [5.036, 2.909, -10.026], [1.26, 5.087, -10.026], [3.776, 5.09, -10.019], [-0.002, 2.904, -10.02], [3.774, 0.728, -10.02], [6.295, 0.727, -10.021], [2.519, 2.903, -10.022], [-1.261, 5.088, -10.019], [1.26, 0.728, -10.017], [1.26, 5.088, -8.48], [5.033, 2.908, -8.481], [3.78, 5.088, -8.472], [-0.002, 2.905, -8.474], [3.775, 0.727, -8.474], [2.52, 2.905, -8.475], [-1.262, 5.086, -8.474], [1.258, 0.726, -8.472], [6.294, 0.728, -8.475], [1.259, 3.633, -7.965], [2.518, 5.815, -7.962], [-1.262, 3.632, -7.962], [-0.0, 5.812, -7.964], [-2.517, 5.815, -7.954], [2.516, 1.452, -7.958], [5.034, 1.455, -7.965], [3.776, 3.634, -7.96], [-0.001, 1.452, -7.958], [2.519, 5.815, -6.422], [1.26, 3.632, -6.424], [5.037, 1.454, -6.426], [-2.519, 5.814, -6.413], [-0.002, 5.815, -6.422], [2.517, 1.455, -6.418], [-1.259, 3.633, -6.422], [3.775, 3.635, -6.42], [-0.001, 1.454, -6.418], [0.001, 4.36, -5.91], [7.552, 0.001, -5.904], [-1.26, 2.181, -5.905], [1.257, 2.18, -5.905], [5.034, 0.0, -5.91], [-1.259, 6.543, -5.906], [2.516, 4.362, -5.905], [3.778, 2.18, -5.909], [-2.518, 4.359, -5.905], [-0.002, 4.36, -4.37], [-1.261, 2.181, -4.367], [3.776, 6.542, -4.365], [-1.26, 6.541, -4.366], [5.034, 0.001, -4.37], [3.777, 2.18, -4.37], [1.259, 2.18, -4.366], [2.518, 4.36, -4.365], [-2.517, 4.36, -4.366], [5.034, 2.907, -3.853], [3.777, 5.087, -3.853], [6.292, 0.727, -3.854], [-0.001, 2.907, -3.853], [-1.259, 5.088, -3.853], [1.259, 0.727, -3.853], [2.518, 2.906, -3.853], [1.257, 5.088, -3.854], [3.775, 0.727, -3.854], [5.036, 2.907, -2.313], [3.777, 5.088, -2.313], [6.294, 0.727, -2.313], [0.0, 2.907, -2.313], [-1.259, 5.088, -2.313], [1.259, 0.727, -2.313], [2.518, 2.907, -2.313], [1.259, 5.088, -2.313], [3.777, 0.727, -2.313], [-1.259, 3.634, -1.799], [-2.518, 5.814, -1.799], [0.0, 1.454, -1.799], [1.259, 3.634, -1.799], [0.0, 5.814, -1.799], [2.518, 1.454, -1.799], [3.777, 3.634, -1.799], [2.518, 5.814, -1.799], [5.036, 1.454, -1.799], [-1.259, 3.634, -0.257], [-2.518, 5.814, -0.257], [0.0, 1.454, -0.257], [1.259, 3.634, -0.257], [0.0, 5.814, -0.257], [2.518, 1.454, -0.257], [3.777, 3.634, -0.257], [2.518, 5.814, -0.257], [5.036, 1.454, -0.257], [0.0, 4.361, 0.257], [-1.259, 6.541, 0.257], [1.259, 2.18, 0.257], [2.518, 4.361, 0.257], [1.259, 6.541, 0.257], [3.777, 2.18, 0.257], [5.036, 4.361, 0.257], [0.0, 0.0, 0.257], [-1.259, 2.18, 0.257], [0.0, 4.361, 1.799], [-1.259, 6.541, 1.799], [1.259, 2.18, 1.799], [2.518, 4.361, 1.799], [1.259, 6.541, 1.799], [3.777, 2.18, 1.799], [5.036, 4.361, 1.799], [0.0, 0.0, 1.799], [-1.259, 2.18, 1.799], [1.259, 5.088, 2.313], [3.777, 0.727, 2.313], [2.518, 2.907, 2.313], [3.777, 5.088, 2.313], [6.294, 0.727, 2.313], [5.036, 2.907, 2.313], [-1.259, 5.088, 2.313], [1.259, 0.727, 2.313], [0.0, 2.907, 2.313], [1.259, 5.087, 3.854], [3.776, 0.728, 3.853], [2.521, 2.906, 3.852], [3.778, 5.087, 3.852], [6.294, 0.728, 3.852], [5.034, 2.907, 3.852], [-1.26, 5.087, 3.852], [1.259, 0.726, 3.851], [0.0, 2.906, 3.852], [2.52, 5.816, 4.369], [3.777, 3.635, 4.37], [-0.001, 5.815, 4.37], [2.516, 1.453, 4.369], [1.26, 3.631, 4.368], [-2.518, 5.816, 4.369], [0.001, 1.452, 4.367], [5.035, 1.454, 4.368], [-1.259, 3.633, 4.366], [-2.517, 5.815, 5.908], [2.518, 1.453, 5.908], [3.776, 3.634, 5.909], [2.518, 5.815, 5.91], [-0.001, 5.814, 5.911], [0.001, 1.451, 5.906], [5.035, 1.454, 5.907], [1.261, 3.633, 5.908], [-1.26, 3.633, 5.905], [5.036, 4.361, 6.421], [2.516, 0.001, 6.428], [0.001, -0.0, 6.427], [1.258, 2.178, 6.424], [5.035, 0.002, 6.427], [2.518, 4.361, 6.428], [-1.258, 2.179, 6.42], [-0.001, 4.358, 6.424], [3.776, 2.18, 6.425], [2.517, 0.001, 7.967], [5.034, 4.362, 7.961], [2.518, 4.358, 7.969], [1.259, 2.178, 7.964], [-1.258, 2.18, 7.96], [5.036, 0.001, 7.967], [-0.001, 4.362, 7.965], [7.554, -0.004, 7.968], [3.777, 2.181, 7.964], [5.037, 2.908, 8.474], [-0.0, 2.906, 8.478], [2.516, 2.903, 8.483], [-1.262, 5.088, 8.48], [6.297, 0.728, 8.48], [3.777, 5.086, 8.484], [1.259, 5.088, 8.485], [1.258, 0.726, 8.483], [3.775, 0.728, 8.481], [5.037, 2.905, 10.023], [-0.002, 2.904, 10.025], [6.296, 0.727, 10.029], [3.777, 5.09, 10.032], [2.519, 2.907, 10.031], [-1.258, 5.09, 10.028], [3.774, 0.729, 10.028], [1.258, 0.724, 10.032], [1.258, 5.084, 10.034], [-1.261, 3.634, 10.528], [3.78, 3.634, 10.527], [5.035, 1.454, 10.527], [-0.002, 1.454, 10.538], [1.256, 3.629, 10.534], [-2.516, 5.811, 10.538], [2.515, 5.814, 10.537], [0.0, 5.817, 10.535], [2.516, 1.454, 10.537], [-1.262, 3.637, 11.883], [3.775, 3.627, 11.883], [5.045, 1.464, 11.883], [1.268, 3.642, 11.894], [2.515, 5.814, 11.895], [-0.006, 5.819, 11.894], [-0.009, 1.461, 11.897], [2.517, 1.444, 11.894], [-2.524, 5.8, 11.896], [5.004, 2.904, 15.062], [-1.535, 5.951, 15.838], [7.156, 0.434, 15.851], [1.84, 2.181, 15.791], [1.227, 5.046, 16.442], [4.21, 4.612, 17.266], [-0.614, 2.74, 17.234], [3.921, 1.315, 17.227], [1.232, 0.717, 18.189], [2.214, 3.403, 18.692], [-0.702, 5.061, 18.683], [5.96, 0.197, 18.697], [5.021, 2.886, 19.522], [0.277, 2.431, 20.282], [3.206, 0.691, 20.253], [4.011, 5.547, 20.261], [1.232, 5.064, 20.999], [5.962, 1.159, 21.708], [3.037, 2.898, 21.739], [-1.549, 4.584, 21.734], [1.222, 0.707, 22.467], [4.027, 0.185, 23.307], [3.173, 5.07, 23.307], [0.282, 3.388, 23.296]]}}, {"contact_face": "(111)", "contact_strains_percent": [0.9, 0.9], "area_angstrom2": 49.4, "formula": "C180F18Sn9Ta24", "electron_barrier_eV": 0.84, "hole_barrier_eV": 4.46, "interface_energy_J_per_m2": -3.93, "k_mesh": [4, 4, 1], "largest_force_eV_per_angstrom": 0.228, "relaxation_settled": true, "thickest_mixed_layer_angstrom": 0.0, "contact_atoms": 33, "contact_atoms_over_3.6_angstrom_from_the_semiconductors": 33, "structure_from_the_learned_potential": {"lattice_angstrom": [[7.553, 0.0, 0.0], [-3.777, 6.541, 0.0], [2.532, -0.058, 37.51]], "species": ["Sn", "Ta", "Ta", "Ta", "Sn", "Ta", "Ta", "Ta", "Sn", "F", "F", "F", "F", "F", "F", "F", "F", "F", "C", "C", "C", "C", "C", "C", "C", "C", "C", "C", "C", "C", "C", "C", "C", "C", "C", "C", "C", "C", "C", "C", "C", "C", "C", "C", "C", "C", "C", "C", "C", "C", "C", "C", "C", "C", "C", "C", "C", "C", "C", "C", "C", "C", "C", "C", "C", "C", "C", "C", "C", "C", "C", "C", "C", "C", "C", "C", "C", "C", "C", "C", "C", "C", "C", "C", "C", "C", "C", "C", "C", "C", "C", "C", "C", "C", "C", "C", "C", "C", "C", "C", "C", "C", "C", "C", "C", "C", "C", "C", "C", "C", "C", "C", "C", "C", "C", "C", "C", "C", "C", "C", "C", "C", "C", "C", "C", "C", "C", "C", "C", "C", "C", "C", "C", "C", "C", "C", "C", "C", "C", "C", "C", "C", "C", "C", "C", "C", "C", "C", "C", "C", "C", "C", "C", "C", "C", "C", "C", "C", "C", "C", "C", "C", "C", "C", "C", "C", "C", "C", "C", "C", "C", "C", "C", "C", "C", "C", "C", "C", "C", "C", "C", "C", "C", "C", "C", "C", "C", "C", "C", "C", "C", "C", "C", "C", "C", "C", "C", "C", "F", "F", "F", "F", "F", "F", "F", "F", "F", "Sn", "Ta", "Ta", "Ta", "Sn", "Ta", "Ta", "Ta", "Sn", "Ta", "Ta", "Ta", "Sn", "Ta", "Ta", "Ta", "Sn", "Ta", "Ta", "Ta", "Sn", "Ta", "Ta", "Ta"], "cartesian_positions_angstrom": [[-2.543, 5.86, -16.942], [0.148, 6.366, -16.023], [-0.553, 1.399, -16.024], [4.096, 3.277, -16.017], [1.228, 3.685, -15.184], [1.946, 0.878, -14.619], [3.313, 5.701, -14.614], [-1.564, 4.466, -14.606], [5.011, 1.501, -14.066], [-2.52, 4.359, -11.917], [2.526, 0.008, -11.922], [-0.006, 0.001, -11.916], [0.01, 4.359, -11.912], [2.516, 4.351, -11.919], [1.255, 2.189, -11.911], [1.247, 6.526, -11.89], [-1.242, 2.188, -11.889], [3.757, 2.19, -11.887], [0.0, 4.36, -10.523], [2.52, 4.361, -10.522], [1.26, 2.18, -10.521], [-0.003, -0.002, -10.518], [-2.511, 4.364, -10.514], [2.518, 0.004, -10.514], [1.258, 6.542, -10.498], [-1.259, 2.182, -10.493], [3.779, 2.183, -10.495], [3.779, 5.091, -10.033], [1.255, 0.73, -10.033], [-1.255, 5.086, -10.029], [0.004, 2.909, -10.023], [6.296, 0.722, -10.02], [2.518, 2.905, -10.025], [1.259, 5.088, -10.025], [3.778, 0.73, -10.019], [5.037, 2.911, -10.018], [3.777, 5.088, -8.476], [1.256, 0.726, -8.476], [0.0, 2.906, -8.472], [-1.258, 5.089, -8.477], [2.516, 2.907, -8.474], [1.26, 5.086, -8.474], [3.774, 0.728, -8.471], [6.297, 0.726, -8.47], [5.034, 2.911, -8.467], [0.0, 5.814, -7.963], [3.774, 3.635, -7.96], [-1.256, 3.636, -7.961], [2.518, 1.454, -7.96], [-2.515, 5.813, -7.962], [-0.0, 1.454, -7.956], [2.519, 5.812, -7.961], [1.26, 3.633, -7.961], [5.035, 1.454, -7.959], [0.001, 5.814, -6.421], [1.261, 3.633, -6.418], [5.035, 1.453, -6.417], [-2.517, 5.814, -6.416], [2.518, 1.453, -6.419], [-1.259, 3.632, -6.418], [3.776, 3.634, -6.419], [0.001, 1.454, -6.416], [2.518, 5.813, -6.418], [2.521, 0.0, -5.906], [1.26, 2.179, -5.903], [0.0, 4.361, -5.906], [3.777, 2.18, -5.905], [-3.777, 6.542, -5.905], [6.295, 2.179, -5.904], [5.036, 4.359, -5.904], [2.519, 4.361, -5.904], [1.258, 6.54, -5.905], [0.001, 4.363, -4.37], [1.261, 2.182, -4.368], [2.519, 0.003, -4.373], [0.0, 0.001, -4.367], [5.036, 4.364, -4.367], [3.779, 2.182, -4.368], [6.294, 2.182, -4.368], [5.035, 0.001, -4.369], [2.519, 4.363, -4.369], [5.037, 2.909, -3.851], [3.777, 5.089, -3.852], [6.292, 0.728, -3.851], [0.001, 2.91, -3.858], [-1.257, 5.092, -3.855], [1.262, 0.728, -3.851], [2.519, 2.908, -3.853], [1.258, 5.088, -3.852], [3.775, 0.728, -3.855], [5.036, 2.907, -2.313], [3.777, 5.088, -2.313], [6.294, 0.727, -2.313], [0.0, 2.907, -2.313], [-1.259, 5.088, -2.313], [1.259, 0.727, -2.313], [2.518, 2.907, -2.313], [1.259, 5.088, -2.313], [3.777, 0.727, -2.313], [-1.259, 3.634, -1.799], [-2.518, 5.814, -1.799], [0.0, 1.454, -1.799], [1.259, 3.634, -1.799], [0.0, 5.814, -1.799], [2.518, 1.454, -1.799], [3.777, 3.634, -1.799], [2.518, 5.814, -1.799], [5.036, 1.454, -1.799], [-1.259, 3.634, -0.257], [-2.518, 5.814, -0.257], [0.0, 1.454, -0.257], [1.259, 3.634, -0.257], [0.0, 5.814, -0.257], [2.518, 1.454, -0.257], [3.777, 3.634, -0.257], [2.518, 5.814, -0.257], [5.036, 1.454, -0.257], [0.0, 4.361, 0.257], [-1.259, 6.541, 0.257], [1.259, 2.18, 0.257], [2.518, 4.361, 0.257], [1.259, 6.541, 0.257], [3.777, 2.18, 0.257], [5.036, 4.361, 0.257], [0.0, 0.0, 0.257], [-1.259, 2.18, 0.257], [0.0, 4.361, 1.799], [-1.259, 6.541, 1.799], [1.259, 2.18, 1.799], [2.518, 4.361, 1.799], [1.259, 6.541, 1.799], [3.777, 2.18, 1.799], [5.036, 4.361, 1.799], [0.0, 0.0, 1.799], [-1.259, 2.18, 1.799], [1.259, 5.088, 2.313], [3.777, 0.727, 2.313], [2.518, 2.907, 2.313], [3.777, 5.088, 2.313], [6.294, 0.727, 2.313], [5.036, 2.907, 2.313], [-1.259, 5.088, 2.313], [1.259, 0.727, 2.313], [0.0, 2.907, 2.313], [1.262, 5.089, 3.852], [3.778, 0.725, 3.856], [2.517, 2.907, 3.852], [3.779, 5.086, 3.85], [6.296, 0.729, 3.854], [5.039, 2.908, 3.853], [-1.258, 5.089, 3.851], [1.262, 0.729, 3.852], [0.003, 2.904, 3.852], [2.518, 1.454, 4.364], [0.0, 5.812, 4.362], [-1.254, 3.634, 4.362], [1.259, 3.636, 4.364], [0.003, 1.452, 4.368], [5.037, 1.455, 4.362], [2.522, 5.814, 4.362], [3.777, 3.634, 4.36], [-2.518, 5.816, 4.364], [-0.001, 5.815, 5.9], [5.036, 1.458, 5.9], [1.258, 3.633, 5.901], [2.517, 1.457, 5.9], [3.776, 3.637, 5.896], [-2.518, 5.813, 5.903], [2.518, 5.815, 5.9], [-1.259, 3.633, 5.899], [-0.0, 1.457, 5.907], [-0.001, 4.361, 6.412], [1.259, 6.543, 6.404], [-1.26, 6.545, 6.407], [-3.778, 6.541, 6.417], [1.259, 2.18, 6.417], [2.518, 4.361, 6.411], [3.776, 2.183, 6.409], [-2.519, 4.357, 6.413], [-1.26, 2.18, 6.41], [-0.002, 4.363, 7.959], [-1.256, 6.545, 7.957], [1.259, 6.54, 7.952], [2.521, 4.363, 7.961], [-2.52, 4.359, 7.961], [3.775, 2.187, 7.962], [1.257, 2.184, 7.972], [-3.776, 6.543, 7.972], [-1.259, 2.183, 7.967], [1.261, 5.09, 8.432], [3.779, 0.732, 8.43], [-1.26, 5.09, 8.431], [1.262, 0.733, 8.454], [3.778, 5.092, 8.459], [2.518, 2.909, 8.459], [5.038, 2.908, 8.46], [6.295, 0.725, 8.452], [-0.003, 2.913, 8.451], [1.268, 5.068, 9.826], [3.77, 0.754, 9.819], [-1.269, 5.087, 9.823], [3.779, 5.088, 9.85], [5.033, 2.9, 9.852], [2.513, 2.919, 9.851], [1.266, 0.729, 9.86], [0.007, 2.923, 9.854], [6.294, 0.733, 9.858], [-0.01, 5.808, 12.014], [3.053, 6.44, 12.556], [1.686, 1.604, 12.56], [-1.0, 2.834, 12.565], [3.765, 3.627, 13.135], [4.85, 0.939, 13.972], [0.898, 4.032, 13.974], [-2.003, 5.905, 13.976], [-0.01, 1.444, 14.892], [2.789, 1.995, 15.41], [-1.886, 3.59, 15.41], [2.843, 5.285, 15.413], [-0.012, 5.805, 16.192], [0.953, 3.11, 16.989], [5.617, 1.446, 16.988], [-2.826, 6.317, 16.988], [3.765, 3.625, 17.733], [-0.974, 4.141, 18.47], [1.909, 5.801, 18.471], [2.805, 0.928, 18.473], [-0.016, 1.444, 19.271], [-2.808, 5.254, 20.052], [1.863, 3.654, 20.049], [4.686, 1.961, 20.054]]}, "structure_relaxed_in_r2scan": {"lattice_angstrom": [[7.553, 0.0, 0.0], [-3.777, 6.541, 0.0], [2.566, -0.038, 40.188]], "species": ["Sn", "Ta", "Ta", "Ta", "Sn", "Ta", "Ta", "Ta", "Sn", "F", "F", "F", "F", "F", "F", "F", "F", "F", "C", "C", "C", "C", "C", "C", "C", "C", "C", "C", "C", "C", "C", "C", "C", "C", "C", "C", "C", "C", "C", "C", "C", "C", "C", "C", "C", "C", "C", "C", "C", "C", "C", "C", "C", "C", "C", "C", "C", "C", "C", "C", "C", "C", "C", "C", "C", "C", "C", "C", "C", "C", "C", "C", "C", "C", "C", "C", "C", "C", "C", "C", "C", "C", "C", "C", "C", "C", "C", "C", "C", "C", "C", "C", "C", "C", "C", "C", "C", "C", "C", "C", "C", "C", "C", "C", "C", "C", "C", "C", "C", "C", "C", "C", "C", "C", "C", "C", "C", "C", "C", "C", "C", "C", "C", "C", "C", "C", "C", "C", "C", "C", "C", "C", "C", "C", "C", "C", "C", "C", "C", "C", "C", "C", "C", "C", "C", "C", "C", "C", "C", "C", "C", "C", "C", "C", "C", "C", "C", "C", "C", "C", "C", "C", "C", "C", "C", "C", "C", "C", "C", "C", "C", "C", "C", "C", "C", "C", "C", "C", "C", "C", "C", "C", "C", "C", "C", "C", "C", "C", "C", "C", "C", "C", "C", "C", "C", "C", "C", "C", "F", "F", "F", "F", "F", "F", "F", "F", "F", "Sn", "Ta", "Ta", "Ta", "Sn", "Ta", "Ta", "Ta", "Sn", "Ta", "Ta", "Ta", "Sn", "Ta", "Ta", "Ta", "Sn", "Ta", "Ta", "Ta", "Sn", "Ta", "Ta", "Ta"], "cartesian_positions_angstrom": [[-2.582, 5.855, -18.429], [0.113, 6.447, -17.467], [-0.659, 1.332, -17.463], [4.17, 3.203, -17.505], [1.198, 3.632, -16.673], [1.812, 0.777, -16.039], [3.347, 5.563, -16.099], [-1.556, 4.542, -16.1], [4.948, 1.495, -15.288], [-2.52, 4.363, -11.891], [2.514, 0.005, -11.896], [-0.003, -0.006, -11.892], [0.002, 4.352, -11.893], [2.512, 4.366, -11.897], [1.259, 2.187, -11.893], [1.25, 6.541, -11.889], [-1.258, 2.18, -11.895], [3.776, 2.18, -11.89], [-0.002, 4.359, -10.532], [2.515, 4.361, -10.534], [1.259, 2.182, -10.531], [-0.002, -0.0, -10.531], [-2.518, 4.361, -10.529], [2.515, 0.0, -10.534], [1.259, 6.542, -10.529], [-1.263, 2.182, -10.534], [3.775, 2.179, -10.529], [3.774, 5.087, -10.028], [1.256, 0.728, -10.028], [-1.259, 5.088, -10.026], [-0.002, 2.906, -10.027], [6.294, 0.729, -10.025], [2.517, 2.909, -10.025], [1.256, 5.088, -10.028], [3.775, 0.725, -10.025], [5.032, 2.908, -10.025], [3.775, 5.088, -8.48], [1.258, 0.726, -8.48], [-0.001, 2.908, -8.479], [-1.259, 5.087, -8.478], [2.516, 2.906, -8.477], [1.257, 5.086, -8.48], [3.775, 0.726, -8.478], [6.294, 0.726, -8.478], [5.034, 2.906, -8.478], [0.0, 5.814, -7.965], [3.776, 3.634, -7.966], [-1.26, 3.633, -7.966], [2.517, 1.453, -7.964], [-2.519, 5.814, -7.967], [-0.0, 1.454, -7.966], [2.516, 5.814, -7.966], [1.258, 3.634, -7.966], [5.035, 1.453, -7.966], [0.001, 5.813, -6.423], [1.26, 3.634, -6.425], [5.037, 1.453, -6.425], [-2.517, 5.813, -6.426], [2.52, 1.452, -6.423], [-1.258, 3.633, -6.424], [3.776, 3.634, -6.424], [0.002, 1.454, -6.424], [2.518, 5.814, -6.424], [2.518, -0.002, -5.911], [1.261, 2.18, -5.91], [0.001, 4.359, -5.91], [3.779, 2.18, -5.911], [-3.775, 6.54, -5.912], [6.295, 2.18, -5.911], [5.036, 4.36, -5.912], [2.518, 4.361, -5.91], [1.26, 6.542, -5.911], [0.001, 4.36, -4.368], [1.26, 2.18, -4.368], [2.518, -0.001, -4.37], [0.001, -0.001, -4.37], [5.036, 4.36, -4.37], [3.778, 2.18, -4.369], [6.295, 2.18, -4.369], [5.037, -0.0, -4.369], [2.518, 4.36, -4.368], [5.037, 2.907, -3.855], [3.778, 5.087, -3.855], [6.296, 0.726, -3.856], [0.001, 2.906, -3.855], [-1.257, 5.087, -3.855], [1.26, 0.726, -3.855], [2.52, 2.906, -3.855], [1.26, 5.088, -3.855], [3.778, 0.726, -3.855], [5.036, 2.907, -2.313], [3.777, 5.088, -2.313], [6.294, 0.727, -2.313], [0.0, 2.907, -2.313], [-1.259, 5.088, -2.313], [1.259, 0.727, -2.313], [2.518, 2.907, -2.313], [1.259, 5.088, -2.313], [3.777, 0.727, -2.313], [-1.259, 3.634, -1.799], [-2.518, 5.814, -1.799], [0.0, 1.454, -1.799], [1.259, 3.634, -1.799], [0.0, 5.814, -1.799], [2.518, 1.454, -1.799], [3.777, 3.634, -1.799], [2.518, 5.814, -1.799], [5.036, 1.454, -1.799], [-1.259, 3.634, -0.257], [-2.518, 5.814, -0.257], [0.0, 1.454, -0.257], [1.259, 3.634, -0.257], [0.0, 5.814, -0.257], [2.518, 1.454, -0.257], [3.777, 3.634, -0.257], [2.518, 5.814, -0.257], [5.036, 1.454, -0.257], [0.0, 4.361, 0.257], [-1.259, 6.541, 0.257], [1.259, 2.18, 0.257], [2.518, 4.361, 0.257], [1.259, 6.541, 0.257], [3.777, 2.18, 0.257], [5.036, 4.361, 0.257], [0.0, 0.0, 0.257], [-1.259, 2.18, 0.257], [0.0, 4.361, 1.799], [-1.259, 6.541, 1.799], [1.259, 2.18, 1.799], [2.518, 4.361, 1.799], [1.259, 6.541, 1.799], [3.777, 2.18, 1.799], [5.036, 4.361, 1.799], [0.0, 0.0, 1.799], [-1.259, 2.18, 1.799], [1.259, 5.088, 2.313], [3.777, 0.727, 2.313], [2.518, 2.907, 2.313], [3.777, 5.088, 2.313], [6.294, 0.727, 2.313], [5.036, 2.907, 2.313], [-1.259, 5.088, 2.313], [1.259, 0.727, 2.313], [0.0, 2.907, 2.313], [1.259, 5.088, 3.855], [3.776, 0.727, 3.854], [2.517, 2.907, 3.856], [3.777, 5.087, 3.856], [6.294, 0.727, 3.855], [5.036, 2.907, 3.856], [-1.259, 5.087, 3.855], [1.259, 0.726, 3.855], [0.001, 2.907, 3.855], [2.518, 1.453, 4.37], [-0.0, 5.814, 4.369], [-1.258, 3.634, 4.369], [1.259, 3.635, 4.37], [-0.0, 1.453, 4.369], [5.035, 1.453, 4.369], [2.518, 5.814, 4.37], [3.776, 3.634, 4.369], [-2.517, 5.814, 4.37], [0.0, 5.814, 5.912], [5.036, 1.454, 5.912], [1.259, 3.634, 5.913], [2.517, 1.454, 5.914], [3.776, 3.634, 5.912], [-2.518, 5.814, 5.913], [2.518, 5.815, 5.914], [-1.259, 3.634, 5.913], [-0.0, 1.454, 5.91], [0.0, 4.361, 6.425], [1.258, 6.542, 6.425], [-1.259, 6.541, 6.425], [-3.776, 6.543, 6.426], [1.257, 2.18, 6.427], [2.518, 4.361, 6.428], [3.777, 2.18, 6.427], [-2.518, 4.36, 6.428], [-1.258, 2.179, 6.426], [0.0, 4.36, 7.972], [-1.259, 6.542, 7.972], [1.259, 6.541, 7.972], [2.517, 4.361, 7.976], [-2.517, 4.361, 7.976], [3.778, 2.18, 7.975], [1.263, 2.181, 7.976], [-3.778, 6.536, 7.974], [-1.26, 2.183, 7.975], [1.258, 5.088, 8.472], [3.776, 0.727, 8.473], [-1.258, 5.088, 8.472], [1.256, 0.727, 8.474], [3.776, 5.084, 8.478], [2.521, 2.908, 8.478], [5.034, 2.908, 8.478], [6.295, 0.728, 8.474], [0.002, 2.906, 8.476], [1.266, 5.085, 9.833], [3.779, 0.731, 9.834], [-1.265, 5.087, 9.833], [3.777, 5.076, 9.843], [5.032, 2.911, 9.842], [2.522, 2.913, 9.842], [1.255, 0.73, 9.836], [0.004, 2.9, 9.838], [6.296, 0.731, 9.837], [0.01, 5.79, 13.023], [3.145, 6.508, 13.75], [1.614, 1.71, 13.808], [-1.026, 2.742, 13.808], [3.767, 3.648, 14.399], [4.851, 0.836, 15.193], [0.793, 4.077, 15.225], [-1.932, 5.952, 15.188], [-0.009, 1.428, 16.143], [2.808, 1.945, 16.656], [-1.844, 3.629, 16.641], [2.777, 5.294, 16.656], [-0.022, 5.803, 17.482], [0.979, 3.132, 18.222], [5.578, 1.45, 18.21], [-2.829, 6.26, 18.236], [3.765, 3.622, 18.954], [-1.004, 4.108, 19.689], [1.955, 5.791, 19.699], [2.805, 0.987, 19.672], [-0.001, 1.437, 20.433], [-2.836, 5.291, 21.257], [1.827, 3.614, 21.275], [4.75, 1.954, 21.259]]}}], "run_times": ["structure search with the learned potential PET-MAD, 2 runs (231 to 249 atoms): 1,068 to 1,289 s each on 16 vCPUs (Intel Xeon).", "r²SCAN relaxation in our DFT code, 2 runs (231 to 249 atoms): 624 to 762 s each on 16 vCPUs (AMD EPYC).", "r²SCAN single point in our DFT code, 2 runs (231 to 249 atoms): 1,080 to 1,272 s each on 16 vCPUs (AMD EPYC)."]}